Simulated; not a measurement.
{"formula": "HfMnAs2", "space_group": "P-3m1", "property": "orbital make-up of the electronic states", "method": {"name": "r²SCAN, with Löwdin's projections of the states", "program": "our DFT code", "known_error": "In our tests on 61 crystals, our DFT code and VASP agreed within 0.05 eV on a centre and 1 point on a share nine times in ten, but another choice of orbitals often changes a share by 10 to 60% of itself, and typically moves a centre by 0.1 eV, or by 0.3 for an early metal's d and 0.7 for a metal's p."}, "notes": ["Our DFT code projects the states on free atoms' orbitals, made orthogonal by Löwdin's method, and our own script averages over energy, so counts and shares are approximate.", "A shell's centre is the mean energy of the middle 80% of its filled states, over all its element's atoms, and its marks are the means around their 10% and 90% points. Its count includes its share of the bonds, so a formally empty shell has one too.", "Energies are from the Fermi level, and states are counted down to −12 eV, or −17 for Hf 5d, As 4s and As 4p. A shell may have gaps between its marks, so its centre is a mean and needn't be a level. Weight in a distant band can pull a mark far out, and the centre too.", "Densities of states are of both spins, and are converged to about 5%, except beside narrow peaks and in dips. Those at the Fermi level are averaged over about 0.1 eV, so beside a steep edge they take in its tail.", "The rest of the states lies in shells that aren't named, such as most elements' outer s, or in no orbital, as between the atoms. Most metals' empty p shells aren't projected on, so their neighbours' counts and shares take in part of that weight.", "These states are calculated without spin–orbit coupling, which would split Hf 5d.", "The remaining notes are on the crystal's structure and ground state.", "r²SCAN can give a metal moments that are too large, or that the real one lacks, and can choose the wrong order."], "values": {"filled_shells": {"Hf 5d": {"electrons_per_atom": 3.1, "centre_eV": null, "lower_mark_eV": null, "upper_mark_eV": -0.8}, "Mn 3d": {"electrons_per_atom": 5.4, "centre_eV": -3.64, "lower_mark_eV": -4.9, "upper_mark_eV": -1.8}, "As 4s": {"electrons_per_atom": 1.6, "centre_eV": -11.66, "lower_mark_eV": -12.8, "upper_mark_eV": -8.5}, "As 4p": {"electrons_per_atom": 4.0, "centre_eV": -3.72, "lower_mark_eV": -5.8, "upper_mark_eV": -1.5}}, "states_at_the_fermi_level_per_eV_per_atom": 0.27, "mean_states_per_eV_per_atom_in_ranges_from_the_fermi_level": {"−1.5 to 0 eV": 0.31, "−0.3 to 0 eV": 0.25, "0 to 0.3 eV": 0.37, "0 to 1.5 eV": 0.56}, "shares_at_the_fermi_level_percent": {"Hf 5d": 35, "As 4p": 29, "Mn 3d": 26, "As 4s": 2, "the rest": 8}, "states_at_the_fermi_level_per_eV_per_atom_of_its_element": {"Hf 5d": 0.38, "Mn 3d": 0.28, "As 4s": 0.011, "As 4p": 0.16}}, "structure": {"cell": {"a": 3.758, "c": 12.424}, "sites": [["Hf", "2d", "1/3", "2/3", 0.1263], ["Mn", "2d", "1/3", "2/3", 0.3806], ["As", "1a", 0, 0, 0], ["As", "1b", 0, 0, 0.5], ["As", "2d", "1/3", "2/3", 0.7417]], "relaxed_in": "r²SCAN", "starting_structure": "a calculated one from the Open Quantum Materials Database"}, "ground_state": {"method": "r²SCAN", "program": "our DFT code", "energy_above_hull_meV_per_atom": 31, "magnetic_order": "ferromagnetic"}, "notes_on_the_results": {"notes": ["Part of Hf 5d lies far down, among the s bands, which pull its lower mark down to −9.5 eV, and can pull its centre too, which comes out at −3.59 eV, so neither is given as a value.", "Within 1.5 eV of the Fermi level the density of states, per eV and atom and averaged over about 0.1 eV, is highest (0.92) at the upper end of that range. Within 1.5 eV of the Fermi level it is lowest (0.25) at −0.10 eV.", "The remaining notes are on the crystal's structure and ground state.", "The crystal lies 31 meV per atom above another structure of this formula, one from our own calculations in space group P-3m1 too but with its atoms arranged differently."]}, "run_times": {"this_property": ["Our DFT code, r²SCAN single point with density of states (8 atoms, 363 k-points, 2,400-point k-mesh for the density of states, spin-polarised): 34 s on 16 vCPUs (AMD EPYC)."]}}